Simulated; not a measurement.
{"material": "amorphous SiO₂/largely crystalline HfO₂ with an oxide layer of 75% Te and 25% Dy", "family": "dipole layers between amorphous silica and largely crystalline hafnia", "design": {"dopant": "Te", "codopant": "Dy", "share": 25}, "added_cations_1e14_per_cm2": {"Dy": 1.81, "Te": 5.44}, "method": "Learned potentials made this structure. NEP89 quenched the two films, and PET-MAD relaxed them, and then, with every mass set to 25 u, melted the middle of the stack at 5000 K, held it at 3200 K for 4.5 ps, cooled it to 1400 K in 9 ps and then to 100 K, and relaxed it. r²SCAN in our DFT code at 500 eV (PAW, Γ point, dipole correction) then relaxed it for up to 12 steps, towards 0.12 eV/Å. Atoms tagged 0 stayed where the potentials put them, and those tagged 2 moved as one body. The undoped stacks' and crystalline oxides' values were calculated beforehand in our DFT code, with the same PAW files. A threshold shift is the vacuum step of a blank, which is the same stack with a layer of HfO₂, less this stack's. The learned potential is poor for open 4f shells, so it melted Y in place of Dy, and only the DFT relaxation tells the two apart. There Dy is trivalent, with its 4f electrons held in the core, so their levels are left out of the gap.", "check_against_measurements": "This method missed its check: for six elements, differences between mean shifts were 0.32 V off, where 0.25 was allowed and predicting no change gives 0.44. That supports a large change's direction, and not its size. The other quantities are unchecked. Measured with Dy alone, in other stacks: about −0.25 V from a 1 nm cap, of which an unknown share reached the interface (Van Elshocht et al., Journal of Vacuum Science and Technology B 27, 209, 2009). No measured shift was compared for Te.", "limits": "There is no silicon channel, gate metal or fixed charge, and the layer was put at the interface by hand. The potentials have no explicit long-range electrostatics. PET-MAD's energies favour large dipoles more than r²SCAN's do, so it probably exaggerates differences between layers. The slab's free faces can set its gap. The melt's height is fixed by an assumed volume for each oxide, which the added thickness mostly repeats.", "note": "This is one small glass. Its step scatters from glass to glass by 0.6 to 1.2 V, depending on the layer, so only the mean of many is a prediction. A state's shares are as our DFT code divides it among the atoms, and another division would give other shares.", "caution": "Some of these results are doubtful; see the notes after them.", "zero_of_the_shifts": "The blank only adds HfO₂ to HfO₂, which should shift nothing, yet its vacuum step lies 0.26 ± 0.05 V from that of the stack with no layer, for an unknown cause. So the zero of these shifts is unsure by about that much, and those from the blank were mostly more negative than the measured ones.", "threshold_shift_of_all_cells_V": {"mean": -0.775, "standard_error": 0.076, "cells": 127, "mean_from_the_stack_with_no_layer": -0.503}, "r2SCAN": {"vacuum_step_hafnia_less_silica_eV": -1.511, "slab_gap_eV": 3.247, "highest_filled_state_shares": {"Si": 0.0, "O": 0.94, "Hf": 0.05, "Te": 0.01, "Dy": 0.0}, "lowest_empty_state_shares": {"Si": 0.01, "O": 0.44, "Hf": 0.04, "Te": 0.51, "Dy": 0.01}, "threshold_shift_V": 0.093, "largest_force_left_eV_per_angstrom": 0.156, "dopants": {"Dy": {"effective_coordination_number": 5.94, "oxygen_bond_angstrom": 2.341, "share_of_its_oxygens_on_Si": 0.38, "share_of_its_oxygens_on_Hf": 0.38}, "Te": {"effective_coordination_number": 3.03, "oxygen_bond_angstrom": 1.9, "share_of_its_oxygens_on_Si": 0.28, "share_of_its_oxygens_on_Hf": 0.5}}, "Si_O_Si_bridges": 43, "oxygens_on_one_Si": 10, "O_O_bonds": 0}, "structure_from_the_learned_potentials": {"cell_angstrom": [10.5, 10.5, 30.0], "elements": "Si O O Si Si Si Si O O Si Si O Si O O O O O O Si O O Si O O O O Si O Si O Si O O O O O O Si O O O Si O Si O Si Si O Si O Si Si O O Si O O O O O O O Si O Si O O O O O O O O O Hf Hf Hf O O O Hf O Hf O Hf O Hf Hf Hf O O O Hf O O Hf Hf O O Hf Hf O O O Hf O O Hf O O Hf O O O O O Hf Hf O O Hf O O Hf O O Hf Hf O O O O O O O O O O O Hf O O O O Te Te Te O Te O O O O O Dy Dy O O Te Te O O O O O O", "tags": "00011000001101010111011001100101111101110100111110001101111001001010101012121222221222212211211211212121112211121121212211221222211121121121112211111111111111111111111", "positions_angstrom": [[0.76, 0.581, 5.933], [4.452, 4.374, 8.099], [8.65, 3.185, 6.822], [10.45, 2.199, 14.439], [10.056, 4.21, 10.563], [4.683, 7.5, 6.632], [5.706, 1.906, 6.025], [0.191, 9.733, 6.639], [2.17, 0.05, 5.28], [8.631, 1.666, 6.233], [6.325, 7.262, 10.508], [4.754, 7.616, 10.411], [9.533, 9.768, 7.782], [0.604, 5.19, 17.246], [4.379, 6.017, 6.019], [9.965, 2.579, 10.849], [1.183, 1.844, 6.858], [1.1, 0.363, 11.102], [9.37, 5.186, 11.628], [7.865, 1.263, 11.603], [5.341, 3.475, 5.76], [5.412, 10.099, 9.524], [6.789, 6.238, 13.351], [3.704, 10.429, 7.535], [3.813, 7.754, 7.988], [10.453, 8.232, 14.437], [1.12, 4.496, 10.772], [9.352, 4.511, 7.426], [2.787, 3.875, 6.122], [10.202, 4.577, 16.07], [4.206, 8.718, 5.642], [7.591, 3.253, 13.511], [10.355, 9.758, 9.171], [7.285, 4.778, 13.763], [7.367, 2.75, 12.0], [7.162, 8.631, 10.765], [7.197, 1.58, 5.482], [9.213, 0.711, 12.295], [3.594, 3.424, 9.189], [5.313, 6.474, 14.006], [8.646, 0.603, 7.475], [3.669, 4.16, 10.645], [1.56, 3.396, 7.069], [2.054, 3.38, 8.615], [3.374, 7.72, 9.529], [0.494, 3.258, 15.525], [2.508, 5.268, 11.011], [0.118, 1.419, 11.777], [2.429, 9.004, 9.84], [7.62, 7.162, 7.781], [9.89, 1.242, 5.239], [4.726, 0.668, 8.565], [6.643, 10.11, 10.548], [0.854, 2.034, 13.107], [8.622, 8.436, 7.778], [0.912, 9.397, 10.365], [7.014, 6.65, 9.195], [4.025, 1.862, 9.456], [3.832, 1.907, 15.425], [9.582, 4.357, 9.022], [0.354, 4.46, 6.79], [0.352, 8.263, 11.323], [4.675, 0.869, 5.305], [4.265, 4.461, 6.474], [7.748, 0.728, 10.063], [3.661, 10.243, 5.91], [2.549, 6.378, 9.815], [8.454, 5.859, 7.197], [2.366, 5.944, 12.448], [5.608, 1.663, 7.642], [7.937, 7.282, 13.899], [6.298, 7.531, 6.894], [1.864, 3.748, 19.81], [6.507, 1.627, 24.758], [10.193, 8.576, 21.088], [5.069, 1.626, 23.232], [6.222, 1.536, 19.327], [10.324, 5.121, 23.228], [6.181, 10.375, 22.946], [8.952, 5.12, 24.696], [3.655, 6.881, 22.753], [10.319, 1.625, 23.229], [5.629, 10.198, 14.963], [5.066, 8.627, 23.238], [3.653, 10.379, 22.75], [7.654, 10.374, 24.33], [8.913, 3.366, 22.745], [3.674, 6.967, 20.609], [7.657, 6.874, 24.331], [7.657, 3.371, 24.328], [2.516, 8.909, 20.127], [4.41, 5.076, 21.071], [3.695, 8.631, 24.71], [0.509, 5.182, 19.227], [7.322, 7.706, 18.631], [8.907, 6.876, 22.746], [3.791, 10.31, 20.674], [8.752, 10.435, 20.585], [1.255, 8.626, 24.758], [10.122, 5.684, 14.818], [2.404, 6.876, 24.335], [8.584, 3.469, 20.549], [6.19, 3.374, 22.937], [7.605, 0.078, 18.786], [5.68, 7.236, 16.585], [3.61, 3.245, 20.604], [0.94, 3.373, 22.937], [6.512, 5.122, 24.758], [0.855, 1.837, 19.479], [4.768, 0.048, 18.921], [7.432, 5.471, 20.228], [2.406, 3.374, 24.332], [1.827, 1.47, 17.759], [4.81, 8.589, 21.164], [0.933, 6.876, 22.944], [3.651, 9.842, 16.835], [0.931, 10.377, 22.944], [8.572, 7.173, 20.654], [2.402, 10.377, 24.334], [8.947, 8.626, 24.701], [8.647, 4.434, 16.514], [3.755, 1.367, 17.38], [3.697, 1.626, 24.707], [3.662, 3.372, 22.749], [7.064, 3.175, 16.761], [6.182, 6.877, 22.947], [1.26, 5.123, 24.758], [10.318, 8.626, 23.23], [5.073, 5.123, 23.234], [1.889, 6.56, 19.752], [7.598, 1.675, 20.832], [5.935, 1.463, 17.173], [8.903, 10.376, 22.744], [5.68, 4.539, 16.212], [4.961, 1.626, 21.091], [6.507, 8.625, 24.761], [10.446, 10.401, 19.297], [1.123, 8.58, 17.26], [1.254, 1.629, 24.759], [10.065, 1.729, 21.115], [0.776, 8.472, 19.303], [2.443, 1.374, 20.611], [3.701, 5.125, 24.703], [8.947, 1.62, 24.703], [7.211, 3.243, 18.796], [6.484, 6.056, 18.469], [2.196, 9.154, 15.786], [4.507, 6.033, 15.673], [4.386, 2.754, 18.814], [9.448, 0.234, 16.71], [6.558, 2.436, 14.543], [8.523, 1.803, 16.519], [6.532, 0.318, 12.045], [4.78, 6.689, 18.994], [6.577, 6.325, 11.781], [6.16, 9.482, 17.196], [0.284, 6.595, 12.602], [10.364, 0.681, 15.05], [9.884, 6.971, 19.074], [9.16, 7.366, 15.41], [5.022, 1.198, 14.119], [9.053, 2.87, 13.984], [7.646, 8.835, 20.953], [9.922, 3.325, 19.066], [3.039, 7.596, 15.276], [9.924, 5.098, 21.047], [8.19, 9.459, 16.046]]}, "structure_after_r2SCAN": {"cell_angstrom": [10.5, 10.5, 30.0], "elements": "Si O O Si Si Si Si O O Si Si O Si O O O O O O Si O O Si O O O O Si O Si O Si O O O O O O Si O O O Si O Si O Si Si O Si O Si Si O O Si O O O O O O O Si O Si O O O O O O O O O Hf Hf Hf O O O Hf O Hf O Hf O Hf Hf Hf O O O Hf O O Hf Hf O O Hf Hf O O O Hf O O Hf O O Hf O O O O O Hf Hf O O Hf O O Hf O O Hf Hf O O O O O O O O O O O Hf O O O O Te Te Te O Te O O O O O Dy Dy O O Te Te O O O O O O", "tags": "00011000001101010111011001100101111101110100111110001101111001001010101012121222221222212211211211212121112211121121212211221222211121121121112211111111111111111111111", "positions_angstrom": [[0.76, 0.581, 5.933], [4.452, 4.374, 8.099], [8.65, 3.185, 6.822], [10.478, 2.373, 14.503], [10.002, 4.221, 10.576], [4.683, 7.5, 6.632], [5.706, 1.906, 6.025], [0.191, 9.733, 6.639], [2.17, 0.05, 5.28], [8.631, 1.666, 6.233], [6.333, 7.301, 10.5], [4.766, 7.673, 10.407], [9.533, 9.768, 7.782], [0.662, 5.255, 17.525], [4.379, 6.017, 6.019], [10.08, 2.601, 10.861], [1.183, 1.844, 6.858], [1.043, 0.306, 11.219], [9.24, 5.118, 11.662], [7.802, 1.234, 11.772], [5.341, 3.475, 5.76], [5.43, 10.134, 9.546], [6.941, 6.32, 13.351], [3.704, 10.429, 7.535], [3.813, 7.754, 7.988], [10.566, 8.347, 14.558], [1.005, 4.763, 10.824], [9.352, 4.511, 7.426], [2.787, 3.875, 6.122], [10.356, 4.661, 16.273], [4.206, 8.718, 5.642], [7.598, 3.311, 13.695], [10.35, 9.778, 9.181], [7.052, 4.79, 13.799], [7.296, 2.689, 12.241], [7.204, 8.656, 10.701], [7.197, 1.58, 5.482], [9.204, 0.795, 12.415], [3.588, 3.428, 9.183], [5.801, 6.936, 14.338], [8.646, 0.603, 7.475], [3.587, 4.159, 10.64], [1.56, 3.396, 7.069], [2.054, 3.38, 8.615], [3.384, 7.761, 9.529], [0.622, 3.359, 15.622], [2.509, 5.334, 11.01], [0.118, 1.445, 11.854], [2.419, 9.026, 9.868], [7.62, 7.162, 7.781], [9.89, 1.242, 5.239], [4.726, 0.668, 8.565], [6.65, 10.138, 10.584], [0.855, 2.125, 13.158], [8.622, 8.436, 7.778], [0.886, 9.383, 10.387], [7.017, 6.646, 9.202], [4.021, 1.867, 9.455], [3.962, 2.001, 15.737], [9.582, 4.357, 9.022], [0.354, 4.46, 6.79], [0.326, 8.19, 11.281], [4.675, 0.869, 5.305], [4.265, 4.461, 6.474], [7.726, 0.816, 10.189], [3.661, 10.243, 5.91], [2.59, 6.403, 9.793], [8.454, 5.859, 7.197], [2.425, 5.992, 12.456], [5.608, 1.663, 7.642], [8.362, 7.1, 13.676], [6.298, 7.531, 6.894], [1.816, 4.011, 20.106], [6.416, 1.922, 25.113], [10.126, 8.863, 21.413], [4.978, 1.921, 23.588], [6.178, 1.825, 19.711], [10.233, 5.416, 23.583], [6.09, 10.67, 23.301], [8.861, 5.415, 25.052], [3.564, 7.176, 23.108], [10.228, 1.921, 23.584], [5.811, 10.294, 15.393], [4.976, 8.922, 23.593], [3.562, 10.674, 23.105], [7.563, 10.67, 24.685], [8.822, 3.661, 23.1], [3.568, 7.285, 20.979], [7.566, 7.169, 24.686], [7.567, 3.666, 24.683], [2.423, 9.205, 20.495], [4.317, 5.375, 21.401], [3.605, 8.926, 25.065], [0.465, 5.437, 19.522], [7.265, 7.856, 19.07], [8.816, 7.171, 23.101], [3.694, 10.609, 21.032], [8.666, 10.686, 20.945], [1.164, 8.921, 25.112], [10.345, 5.788, 15.018], [2.313, 7.171, 24.69], [8.524, 3.769, 20.907], [6.099, 3.669, 23.292], [7.423, 0.268, 19.291], [5.77, 7.346, 16.978], [3.544, 3.531, 20.934], [0.85, 3.669, 23.292], [6.422, 5.417, 25.113], [0.788, 2.102, 19.812], [4.679, 0.358, 19.289], [7.359, 5.672, 20.659], [2.315, 3.669, 24.687], [1.862, 1.666, 18.14], [4.714, 8.903, 21.531], [0.842, 7.171, 23.299], [3.761, 10.021, 17.181], [0.84, 10.672, 23.299], [8.513, 7.404, 20.981], [2.311, 10.672, 24.689], [8.857, 8.921, 25.056], [8.787, 4.505, 16.622], [3.781, 1.573, 17.741], [3.606, 1.921, 25.062], [3.571, 3.667, 23.104], [7.237, 3.267, 17.085], [6.091, 7.172, 23.302], [1.17, 5.418, 25.113], [10.227, 8.922, 23.585], [4.982, 5.418, 23.589], [1.798, 6.838, 20.121], [7.54, 1.983, 21.217], [5.986, 1.664, 17.535], [8.813, 10.672, 23.099], [5.946, 4.718, 16.481], [4.886, 1.92, 21.45], [6.417, 8.92, 25.116], [10.312, 10.656, 19.533], [1.298, 8.709, 17.656], [1.164, 1.924, 25.114], [10.024, 1.965, 21.454], [0.708, 8.718, 19.642], [2.352, 1.681, 20.993], [3.61, 5.42, 25.058], [8.856, 1.916, 25.058], [7.231, 3.486, 19.098], [6.318, 6.273, 18.887], [2.366, 9.216, 16.183], [4.831, 6.178, 15.818], [4.361, 3.026, 19.15], [9.714, 0.358, 16.884], [6.759, 2.458, 14.869], [8.763, 1.903, 17.133], [6.525, 0.212, 12.137], [4.69, 7.084, 19.367], [6.527, 6.41, 11.822], [6.273, 9.688, 17.646], [0.273, 6.51, 12.538], [10.176, 0.884, 15.081], [9.835, 7.214, 19.367], [9.269, 7.398, 15.383], [5.173, 1.24, 14.515], [9.134, 3.169, 14.073], [7.607, 9.058, 21.362], [9.874, 3.607, 19.433], [3.176, 7.613, 15.791], [9.886, 5.393, 21.382], [8.309, 9.662, 16.564]]}, "notes_on_the_results": {"known_limit": "Where our DFT code holds a lanthanide's 4f shell in the core, it uses pslibrary's PAW files with an added f projector. That projector was set by agreement with VASP, so a repeat in VASP isn't wholly independent. "}, "run_times": ["melt and quench of 2 cells with the learned potential PET-MAD, 64 runs (167 atoms): 2,079 to 9,464 s each on 4 vCPUs (AMD EPYC, Intel Xeon).", "r²SCAN relaxation in our DFT code, 127 runs (167 atoms): 166 to 764 s each on 16 vCPUs (AMD EPYC, Intel Xeon).", "HSE06 single point in our DFT code, 4 runs (167 atoms): 463 to 773 s each on 16 vCPUs (AMD EPYC)."]}